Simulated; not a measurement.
{"formula": "Ba6Pd2Pt", "space_group": "Pnnm", "property": "plasma frequency and Fermi velocity", "method": {"name": "r²SCAN", "program": "The DFT code and BoltzTraP2 26.3.1", "known_error": "In our tests on 28 metals, its plasma frequencies missed the measured ones by 13% in the median and were mostly too high, most of all in the magnets Fe and FeSn, at 1.7 and 2.6 times the measured."}, "notes": ["BoltzTraP2 interpolated the bands from 135 irreducible k-points. The sums over the Fermi surface are at 300 K, without spin–orbit coupling. The plasma frequency is Drude's, unscreened. All electrons are taken to have one mean free path λ, which isn't calculated. Correlations that make electrons heavier are left out."], "structure": {"cell": {"a": 7.557, "b": 7.941, "c": 13.466}, "sites": [["Ba", "4g", 0.2181, 0.1702, 0], ["Ba", "8h", 0.2399, 0.6676, 0.1649], ["Pd", "4e", 0, 0, 0.1767], ["Pt", "2c", 0, 0.5, 0]], "relaxed_in": "r²SCAN", "starting_structure": "a calculated one from the Alexandria database"}, "values": {"plasma_frequency_eV": 1.67, "rms_fermi_velocity_1e5_m_per_s": 3.39, "resistivity_times_mean_free_path_1e-16_ohm_m2": 64.6, "lowest_plasma_frequency_eV": 1.56, "highest_plasma_frequency_eV": 1.85, "resistivity_times_mean_free_path_along_best_axis_1e-16_ohm_m2": 58.3, "resistivity_times_mean_free_path_along_worst_axis_1e-16_ohm_m2": 78.5}, "ground_state": {"method": "r²SCAN", "program": "dft", "energy_above_hull_meV_per_atom": 5, "magnetic_order": "none"}, "notes_on_the_results": {"notes": ["The plasma frequency is 1.85 eV along b, 1.60 along a and 1.56 along c, with a root mean square of 1.67. On their own k-mesh, these sums have 0.42 states per eV and atom at the Fermi level.", "The resistivity times λ is 58.3 × 10⁻¹⁶ Ω m² along a, 60.4 along b and 78.5 along c, with a harmonic mean of 64.6."]}, "run_times": {"this_property": ["r²SCAN single point with band energies, 5 runs (18 atoms, 72 k-points): from 19 s (bands at 24 k-points) to 90 s (bands at 320 k-points) on 16 vCPUs (AMD EPYC), summing to 4.3 min.", "BoltzTraP2, band interpolation and Boltzmann transport, 3 runs (18 atoms): from 2 s (10 bands, 24 irreducible k-points) to 2 s (10 bands, 135 irreducible k-points) on 4 vCPUs (AMD EPYC), summing to 6 s.", "Together these used 70 vCPU-minutes."]}}